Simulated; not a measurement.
{"formula": "CsNa2BiBr6", "space_group": "R3", "property": "electric field gradients and quadrupole couplings", "method": {"name": "r²SCAN+rVV10", "program": "dft", "known_error": "In our tests on 74 crystals, 83 quadrupole couplings of various elements lay typically 10% from the measured ones, and within 25% four times in five, though small ones can be far off."}, "notes": ["The gradients are for atoms at rest. Vzz is the tensor's principal value of largest size. A coupling is the size of eQVzz/h, for the isotope's tabulated quadrupole moment Q (Stone, IAEA, INDC(NDS)-0833, 2021, and for Bi arXiv:2503.19488). A site's number counts its element's sites in the structure's order. The gradients are calculated with harder PAW data than usual, which can change the gradients at elements other than Bi by about a tenth.", "Spin–orbit coupling is left out, which can move the gradients at and beside Bi. In our tests it moved some heavy elements' by next to nothing, and Bi's in Bi₂Se₃ by over half.", "The remaining notes are on the crystal's structure and ground state.", "Without spin–orbit coupling, the gap in r²SCAN+rVV10 of a compound of Pb, Bi or Po can be far wider than the real one, as it is in PbTe and Bi₂Te₃.", "With spin–orbit coupling a gap in r²SCAN+rVV10 is usually too narrow, so it needn't be nearer the real one than the gap without."], "structure": {"cell": {"a": 7.577, "c": 20.575}, "sites": [["Cs", "3a", 0, 0, 0], ["Na", "3a", 0, 0, 0.2132], ["Na", "3a", 0, 0, 0.7376], ["Bi", "3a", 0, 0, 0.5455], ["Br", "9b", 0.0007, 0.334, 0.4735], ["Br", "9b", 0.1232, 0.7809, 0.3021]], "relaxed_in": "r²SCAN+rVV10", "starting_structure": "a calculated one from the Alexandria database"}, "values": {"sites": {"Cs": {"Vzz_1e21_V_per_m2": 5.74, "asymmetry": 0.0, "isotope": "133Cs", "quadrupole_coupling_size_MHz": 0.476, "highest_NQR_line_MHz": 0.102}, "Na1": {"Vzz_1e21_V_per_m2": 0.064, "asymmetry": 0.0, "isotope": "23Na", "quadrupole_coupling_size_MHz": 0.162, "highest_NQR_line_MHz": 0.081}, "Na2": {"Vzz_1e21_V_per_m2": -0.017, "asymmetry": 0.0, "isotope": "23Na", "quadrupole_coupling_size_MHz": 0.044, "highest_NQR_line_MHz": 0.022}, "Bi": {"Vzz_1e21_V_per_m2": -4.35, "asymmetry": 0.0, "Vzz_axis": "along c", "isotope": "209Bi", "quadrupole_coupling_size_MHz": 44.4, "highest_NQR_line_MHz": 7.4}, "Br1": {"Vzz_1e21_V_per_m2": 19.3, "asymmetry": 0.34, "isotope": "79Br", "quadrupole_coupling_size_MHz": 144, "highest_NQR_line_MHz": 73.3}, "Br2": {"Vzz_1e21_V_per_m2": 22.0, "asymmetry": 0.22, "isotope": "79Br", "quadrupole_coupling_size_MHz": 164, "highest_NQR_line_MHz": 82.8}}}, "ground_state": {"method": "r²SCAN+rVV10", "program": "dft", "energy_above_hull_meV_per_atom": 43, "magnetic_order": "none"}, "notes_on_the_results": {"notes": ["By Löwdin's projections, Bi's p orbital along the axis of Vzz holds 0.67 electrons, and the two across it 0.66 each on average. These counts move charge from anions to cations, so they compare only between sites with like neighbours, and to about 0.03 electron. In our tests an imbalance of under 0.2 electron followed the gradient poorly."]}, "run_times": {"this_property": ["r²SCAN+rVV10 single point with electric field gradients (10 atoms, 5×5×5 k-mesh, 800 eV cutoff): 3.3 min on 4 vCPUs (Intel Xeon).", "r²SCAN+rVV10 single point (10 atoms, 5×5×5 k-mesh): 63 s on 4 vCPUs (Intel Xeon).", "Together these used 17 vCPU-minutes."]}}